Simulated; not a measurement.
{"formula": "LaGa", "space_group": "Pm-3m", "property": "plasma frequency and Fermi velocity", "method": {"name": "r²SCAN", "program": "The DFT code and BoltzTraP2 26.3.1", "known_error": "In our tests on 28 metals, its plasma frequencies missed the measured ones by 13% in the median and were mostly too high, most of all in the magnets Fe and FeSn, at 1.7 and 2.6 times the measured."}, "notes": ["BoltzTraP2 interpolated the bands from 140 irreducible k-points. The sums over the Fermi surface are at 300 K, without spin–orbit coupling. The plasma frequency is Drude's, unscreened. All electrons are taken to have one mean free path λ, which isn't calculated. Correlations that make electrons heavier are left out."], "values": {"plasma_frequency_eV": 3.72, "rms_fermi_velocity_1e5_m_per_s": 5.84, "resistivity_times_mean_free_path_1e-16_ohm_m2": 24.9}, "structure": {"cell": {"a": 3.773}, "sites": [["La", "1a", 0, 0, 0], ["Ga", "1b", 0.5, 0.5, 0.5]], "relaxed_in": "r²SCAN", "starting_structure": "a calculated one from the Alexandria database"}, "ground_state": {"method": "r²SCAN", "program": "dft", "energy_above_hull_meV_per_atom": 67, "magnetic_order": "none"}, "notes_on_the_results": {"notes": ["On their own k-mesh, these sums have 0.42 states per eV and atom at the Fermi level.", "The remaining notes are on the crystal's structure and ground state.", "The crystal lies 67 meV per atom above another structure of this formula, one from the Materials Project in space group Cmcm."]}, "run_times": {"this_property": ["r²SCAN single point with band energies, 3 runs (2 atoms, 864 k-points): from 5 s (bands at 60 k-points) to 8 s (bands at 320 k-points) on 4 vCPUs (AMD EPYC), summing to 18 s.", "BoltzTraP2, band interpolation and Boltzmann transport, 2 runs (2 atoms, 3 bands): 5 s (60 irreducible k-points) and 5 s (140 irreducible k-points) on 4 vCPUs (AMD EPYC).", "Together these used 1.9 vCPU-minutes."]}}